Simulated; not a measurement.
{"formula": "MgAl2SiN4", "space_group": "I-42m", "property": "point defect", "of": {"defect": "Mg vacancy"}, "method": {"name": "r²SCAN supercell at one k-point, searched from several starting structures in PBEsol, corrected for its size, and set against HSE06's band edges", "program": "VASP 6.6.1, with our DFT code for the band edges and the permittivity, and pydefect 0.10.1 for the correction", "known_error": "This sort of defect wasn't checked systematically, but donors' levels deeper than 0.1 eV were 0.4 eV from measured ones on average, and anion vacancies' 0.6 eV, and localised holes were up to 0.8 eV too deep; formation energies were 0.5 eV off for Schottky and Frenkel pairs, nearly all in halides, and a like calculation of neutral oxygen vacancies was 0.8 eV off."}, "notes": ["Charges from +2 to −2 were calculated, in a supercell of 80 atoms whose images lie 9.5 Å apart. There, at one mean-value k-point, away from Γ, VASP relaxed 28 defect structures with PBEsol, and then, with r²SCAN, the best at each charge that the defect held. A relaxation stops, often at its first step in the second functional, once it is predicted to gain under 4 meV more in the first or 8 meV in the second, and that gain is counted. One that runs out of steps may have up to 50 meV left. The size correction (after Kumagai and Oba) uses a static permittivity of 7.8 to 8.6 by axis.", "Aligned by the mean electrostatic potential, HSE06's valence-band top lies 0.69 eV below r²SCAN's, and its conduction-band bottom 0.01 eV below r²SCAN's, whose gap is 3.80 eV with the supercell's settings. Unless it is said below, a deep level stays put while those edges move, so its depth changes by that edge's shift.", "At a charge of 0 or above, the vacancy's holes can bond the anions around it in many ways. So further starting structures brought those anions together, or moved one towards the empty site. The most promising new structures, if any, were also relaxed in r²SCAN, and count where it finds them clearly lower. A still lower one isn't ruled out.", "N₂ is taken as no richer than at 1000 K and 1 bar, and all else is at 0 K.", "The remaining notes are on the crystal's structure and ground state.", "The gap in r²SCAN is typically 20 to 30% too narrow, by our tests."], "caution": "Some of these results are doubtful; see the notes after them.", "values": {"host_band_gap_eV": 4.48, "stable_charges": [0, -1, -2], "further_charges_may_be_stable": true, "transition_levels": [{"charges": "0/-1", "above_valence_band_eV": null, "below_conduction_band_eV": null}, {"charges": "-1/-2", "above_valence_band_eV": 2.54, "below_conduction_band_eV": 1.94, "kind": "hole localised at the defect"}], "formation_energy_with_fermi_level_at_valence_band_top_eV": {"0": null, "-1": 6.48, "-2": 9.03}, "formation_energy_with_fermi_level_in_mid_gap_eV": 4.24, "growth_for_these_energies": {"favours_the_defect": "most", "chemical_potentials_from_elements_at_0_K_eV": {"Mg": -1.8}, "in_equilibrium_with": ["the phases into which the crystal would decompose, in its place", "N₂ gas at 1000 K and 1 bar", "solid MgSiN₂ from the Materials Project", "solid Si₃N₄ from the Materials Project"]}, "opposite_growth": {"chemical_potentials_from_elements_at_0_K_eV": {"Mg": 0.0}, "in_equilibrium_with": ["the phases into which the crystal would decompose, in its place", "elemental Mg"], "adds_to_formation_energy_eV": 1.8}, "unpaired_electrons": {"-1": 1, "-2": 0}, "capture_of_a_carrier": {"charge_before": -1, "captures": "electron", "zero_phonon_line_eV": 1.94, "relaxation_energy_eV": 0.74, "mean_phonon_energy_meV": 82, "huang_rhys_factor": 9.0, "classical_barrier_to_nonradiative_capture_eV": 0.49, "emission_peak_if_radiative_eV": 1.2, "emission_width_at_300_K_eV": 0.61}}, "structure": {"cell": {"a": 4.466, "c": 8.417}, "sites": [["Mg", "2a", 0, 0, 0], ["Al", "4d", 0, 0.5, 0.25], ["Si", "2b", 0, 0, 0.5], ["N", "8i", 0.2211, 0.2211, 0.3737]], "relaxed_in": "r²SCAN", "starting_structure": "a calculated one from the Alexandria database"}, "ground_state": {"method": "r²SCAN", "program": "our DFT code", "energy_above_hull_meV_per_atom": 43, "magnetic_order": "none"}, "notes_on_the_results": {"notes": ["The level (0/−1) isn't given: a further hole may well be held like the one before it, but this method can't show how deeply. At the level (−1/−2) the hole is localised on a single N (one with 2 Al and 1 Si neighbours). Its energy is taken from the orbital that it empties, in the distorted cell with that orbital filled, since r²SCAN would spread it out, and moves with the valence-band top from r²SCAN to HSE06. It isn't known whether the defect can turn positive.", "At a charge of −2, its 4 nearest N (at first 2.06 Å away) move about 0.1 Å outwards. At a charge of −1 the defect has the localised hole. 70% of its orbital is on one N, with 11% on another N nearby. The first N's bond to Si, of 1.70 Å, lengthens by 0.06 Å, and its 2 bonds to Al, of 1.84 Å, lengthen by 0.07 Å.", "These energies put the crystal 43 meV per atom above its competing phases of other formulas, so it is taken as level with them, which narrows the chemical potentials' range or fixes them.", "At a charge of −1 the defect can capture an electron from the conduction-band bottom, which frees 1.94 eV. The atoms then move, by 1.0 amu^½ Å in mass-weighted distance, and give 0.74 eV to phonons, so the emission peaks at 1.20 eV. Of that relaxation, 0.22 eV is the correction for the cell's size, mostly for the ions' polarisation beyond it. The motion and its forces are only those within the cell. By the forces that set off that motion, the phonons' mean energy is 82 meV, and so the Huang–Rhys factor is 9.0. That makes the band 0.58 eV wide at half its height in the cold, and 0.61 eV at 300 K. The two states' parabolas cross 0.49 eV up, which is the classical barrier to capture without light. Any error in HSE06's gap passes into these energies. Stiff modes rule the phonons' mean energy, so the Huang–Rhys factor is a lower bound. In our tests in GaN, this method's emission peaks were 0.15 to 0.9 eV too low.", "These further numbers aren't settled. States at a charge of +1 and 0 aren't counted, since this method can't put a further, loosely held hole on the same footing as the trapped first one. If they are counted, then by r²SCAN's own states, at +2, +1, 0, −1 and −2, without the trapped one, (+1/0) lies 1.33 eV above the valence-band top, and (0/−1) lies 1.91 eV above the valence-band top.", "By this method a hole also traps itself in the perfect crystal, by 0.37 eV, so no more than the rest of its depth binds it to the defect.", "These numbers aren't settled, and are only for information. With the Fermi level at the valence-band top, the formation energy came out at 6.23 eV or less at a charge of 0. A bound isn't a run's energy, but that of the next charge with a weakly bound carrier added.", "HSE06 often makes so wide a gap too narrow, by a few tenths of an eV or, in the widest, by over 2 eV, so levels may lie further from one edge or both than is given, and one just inside the true gap may be missed. The edges' error also passes into the formation energies of charged states, and of those with a shallow or localised carrier."]}, "run_times": {"this_property": ["Our DFT code, r²SCAN single point (8 atoms, 5×5×5 k-mesh): 6 s on 4 vCPUs (AMD EPYC).", "Our DFT code, HSE06 single point with band energies (8 atoms, 75 k-points, bands at 4 k-points): 20 s on 16 vCPUs (AMD EPYC).", "Our DFT code, r²SCAN single point with band energies (8 atoms, 245 k-points, bands at 4 k-points): 7 s on 4 vCPUs (AMD EPYC).", "Our DFT code, r²SCAN DFPT Γ-point phonons, permittivity and Born charges with their ground state (8 atoms, 5×5×5 k-mesh, further k-points of its own for the field's response): 16 s on 4 vCPUs (Intel Xeon 6975P-C).", "pydefect, finite-size charge corrections, 33 runs: 2 to 4 s each on 4 vCPUs (AMD EPYC), summing to 78 s.", "Its runs, timed or not, include those on the perfect crystal, and any on an element, but not those behind its hull of competing phases."]}}